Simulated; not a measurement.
{"formula": "HfZrNi10", "space_group": "Pmmm", "property": "plasma frequency and Fermi velocity", "method": {"name": "r²SCAN", "program": "The DFT code and BoltzTraP2 26.3.1", "known_error": "In our tests on 28 metals, its plasma frequencies missed the measured ones by 13% in the median and were mostly too high, most of all in the magnets Fe and FeSn, at 1.7 and 2.6 times the measured."}, "notes": ["BoltzTraP2 interpolated the bands from 1578 irreducible k-points. The sums over the Fermi surface are at 300 K, without spin–orbit coupling. The plasma frequency is Drude's, unscreened. All electrons are taken to have one mean free path λ, which isn't calculated. Correlations that make electrons heavier are left out.", "These are the figures of the magnetic order that is given, and can change much with that order."], "caution": "The crystal's structure or ground state is in some doubt; see the notes after the results.", "values": {"plasma_frequency_eV": 4.0, "rms_fermi_velocity_1e5_m_per_s": 3.05, "resistivity_times_mean_free_path_1e-16_ohm_m2": 10.5, "lowest_plasma_frequency_eV": 3.72, "highest_plasma_frequency_eV": 4.43, "resistivity_times_mean_free_path_along_best_axis_1e-16_ohm_m2": 8.21, "resistivity_times_mean_free_path_along_worst_axis_1e-16_ohm_m2": 12.4, "spin_polarisation_of_current_percent": 1}, "structure": {"cell": {"a": 3.91, "b": 4.691, "c": 8.126}, "sites": [["Hf", "1a", 0, 0, 0], ["Zr", "1g", 0, 0.5, 0.5], ["Ni", "1d", 0.5, 0, 0.5], ["Ni", "1f", 0.5, 0.5, 0], ["Ni", "2q", 0, 0, 0.3323], ["Ni", "2r", 0, 0.5, 0.1657], ["Ni", "4v", 0.5, 0.2489, 0.2486]], "relaxed_in": "r²SCAN", "starting_structure": "a calculated one from the Alexandria database"}, "ground_state": {"method": "r²SCAN", "program": "dft", "energy_above_hull_meV_per_atom": 48, "magnetic_order": "ferromagnetic"}, "notes_on_the_results": {"notes": ["The plasma frequency is 4.43 eV along a, 3.80 along b and 3.72 along c, with a root mean square of 4.00.", "The resistivity times λ is 8.21 × 10⁻¹⁶ Ω m² along a, 11.9 along b and 12.4 along c, with a harmonic mean of 10.5.", "The mean plasma frequency is 2.85 eV for the majority spin and 2.81 eV for the minority spin, which add in squares. In these sums the two spins have 0.20 and 0.62 states per eV and atom, with root-mean-square velocities of 4.39 and 2.46 × 10⁵ m/s. With one relaxation time, the current's spin polarisation is 1%, in favour of the majority spin.", "The remaining notes are on the crystal's structure and ground state.", "DFT often gives a metal weak moments that the real one lacks, so this one's may not be real."]}, "run_times": {"this_property": ["r²SCAN single point with band energies, 12 runs (12 atoms, 600 k-points, spin-polarised): from 20 s (bands at 315 k-points) to 74 s (bands at 320 k-points) on 16 vCPUs, summing to 9.2 min.", "BoltzTraP2, band interpolation and Boltzmann transport, 4 runs (12 atoms, 24 bands): from 7 s (92 irreducible k-points) to 29 s (1,578 irreducible k-points) on 4 vCPUs (AMD EPYC), summing to 58 s.", "Together these used 2.5 vCPU-hours."]}}